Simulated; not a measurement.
{"formula": "ZrRuSi", "space_group": "Pnma", "property": "electric field gradients and quadrupole couplings", "method": {"name": "r²SCAN", "program": "dft", "known_error": "In our tests on 74 crystals, 83 quadrupole couplings of various elements lay typically 10% from the measured ones, and within 25% four times in five, though small ones can be far off."}, "notes": ["The gradients are for atoms at rest. Vzz is the tensor's principal value of largest size. A coupling is the size of eQVzz/h, for the isotope's tabulated quadrupole moment Q (Stone, IAEA, INDC(NDS)-0833, 2021)."], "caution": "Some of these results are doubtful; see the notes after them.", "values": {"sites": {"Zr": {"Vzz_1e21_V_per_m2": -3.94, "asymmetry": 0.09, "isotope": "91Zr", "quadrupole_coupling_size_MHz": 16.7, "highest_NQR_line_MHz": 5.02}, "Ru": {"Vzz_1e21_V_per_m2": 5.25, "asymmetry": 0.7, "Vzz_axis": "at 17° to its shortest bond (to Si)", "isotope": "101Ru", "quadrupole_coupling_size_MHz": 58.4, "highest_NQR_line_MHz": 16.2}, "Si": {"Vzz_1e21_V_per_m2": 1.67, "asymmetry": 0.34}}}, "structure": {"cell": {"a": 6.511, "b": 4.094, "c": 7.257}, "sites": [["Zr", "4c", -0.0004, 0.25, 0.1937], ["Ru", "4c", 0.1575, 0.25, 0.5632], ["Si", "4c", 0.2876, 0.25, 0.8882]], "relaxed_in": "r²SCAN", "starting_structure": "a calculated one from the Open Quantum Materials Database"}, "ground_state": {"method": "r²SCAN", "program": "dft", "energy_above_hull_meV_per_atom": 15, "magnetic_order": "none"}, "notes_on_the_results": {"notes": ["By Löwdin's projections, Ru's d orbitals hold 7.47 electrons, and dxy + dx²−y² − (dxz + dyz)/2 − dz² is +0.07, with z along the axis of Vzz. These counts move charge from anions to cations, so they compare only between sites with like neighbours, and to about 0.03 electron. A positive imbalance makes Vzz more positive, but uneven p orbitals, which aren't counted, often outweigh it.", "At Zr and Si, a coarser mesh of k-points may change the gradient by up to a quarter, or by 0.04 × 10²¹ V/m² where it is small.", "The remaining notes are on the crystal's structure and ground state.", "The crystal lies 15 meV per atom above another structure of this formula, one built by analogy with a form of HfRuSi, in space group Ima2."]}, "run_times": {"this_property": ["r²SCAN single point with electric field gradients (12 atoms, 924 k-points): 16 s on 16 vCPUs (AMD EPYC).", "r²SCAN single point with electric field gradients (12 atoms, 450 k-points): 20 s on 4 vCPUs (AMD EPYC).", "r²SCAN single point (12 atoms, 450 k-points): 30 s on 4 vCPUs (AMD EPYC).", "Together these used 7.6 vCPU-minutes."]}}